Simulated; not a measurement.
{"formula": "TlNF", "space_group": "P2_1/c", "property": "orbital make-up of the electronic states", "method": {"name": "r²SCAN+rVV10, with Löwdin's projections of the states", "program": "our DFT code", "known_error": "In our tests on 61 crystals, our DFT code and VASP agreed within 0.05 eV on a centre and 1 point on a share nine times in ten, but another choice of orbitals often changes a share by 10 to 60% of itself, and typically moves a centre by 0.1 eV, or by 0.3 for an early metal's d and 0.7 for a metal's p."}, "notes": ["Our DFT code projects the states on free atoms' orbitals, made orthogonal by Löwdin's method, and our own script averages over energy, so counts and shares are approximate.", "A shell's centre is the mean energy of the middle 80% of its filled states, over all its element's atoms, and its marks are the means around their 10% and 90% points. Its count includes its share of the bonds, so a formally empty shell has one too.", "What a shell has below the lowest energy that is counted, as in the 2s bands of N, O and F, is left out, so its count can be short.", "Energies are from the valence-band top, and states are counted down to −12 eV, or −17 for Tl 6s. A shell may have gaps between its marks, so its centre is a mean and needn't be a level. Weight in a distant band can pull a mark far out, and the centre too.", "The shares of the highest filled and the lowest empty state are means over any states that are degenerate with them. Those within 0.3 eV can differ, since a flatter band nearby can outweigh that state.", "The rest of the states lies in shells that aren't named, such as most elements' outer s, or in no orbital, as between the atoms.", "These states are calculated without spin–orbit coupling, which would split Tl 6p.", "The remaining notes are on the crystal's structure and ground state.", "Without spin–orbit coupling, the gap in r²SCAN+rVV10 of a halide of Tl or Pb is typically about 10% too narrow."], "values": {"filled_shells": {"Tl 6s": {"electrons_per_atom": 1.7, "centre_eV": -2.24, "lower_mark_eV": -4.7, "upper_mark_eV": -0.1}, "Tl 6p": {"electrons_per_atom": 0.6, "centre_eV": -2.45, "lower_mark_eV": -5.0, "upper_mark_eV": -0.2}, "N 2p": {"electrons_per_atom": 3.0, "centre_eV": -5.92, "lower_mark_eV": -7.7, "upper_mark_eV": -4.6}, "F 2p": {"electrons_per_atom": 5.6, "centre_eV": -2.48, "lower_mark_eV": -4.3, "upper_mark_eV": -0.8}}, "shares_within_0.3_eV_of_the_valence_band_top_percent": {"Tl 6s": 51, "F 2p": 37, "Tl 6p": 11, "N 2p": 1, "the rest": 1}, "shares_within_0.3_eV_of_the_conduction_band_bottom_percent": {"N 2p": 70, "Tl 6p": 22, "F 2p": 2, "Tl 6s": 1, "the rest": 5}, "shares_of_the_highest_filled_state_percent": {"Tl 6s": 54, "F 2p": 36, "Tl 6p": 9}, "shares_of_the_lowest_empty_state_percent": {"N 2p": 50, "Tl 6p": 39, "F 2p": 3, "the rest": 7}}, "structure": {"cell": {"a": 9.844, "b": 3.642, "c": 7.285, "beta": 100.04}, "sites": [["Tl", "4e", 0.1645, 0.2504, 0.164], ["N", "4e", 0.4791, 0.5878, 0.9408], ["F", "4e", 0.0849, 0.7501, 0.3947]], "relaxed_in": "r²SCAN+rVV10", "starting_structure": "a calculated one from the Alexandria database"}, "ground_state": {"method": "r²SCAN+rVV10", "program": "our DFT code", "energy_above_hull_meV_per_atom": 25, "magnetic_order": "none"}, "run_times": {"this_property": ["Our DFT code, r²SCAN+rVV10 single point with density of states (12 atoms, 84 k-points, 720-point k-mesh for the density of states): 26 s on 16 vCPUs (Intel Xeon)."]}}